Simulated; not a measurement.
{"property": "binding energies and charge levels of a defect pair", "host": "SiGe, ordered as zinc blende (the real alloy is random)", "formula": "SiGe", "space_group": "F-43m", "defect": "B on a site of Ge next to an interstitial H", "symbol": "B_Ge–H_i", "method": "The defects' values and the gaps are calculated by DFT, and not measured. The main ones are the hybrid HSE06's, with r²SCAN's beside them where those were obtained. The program is the DFT code, a plane-wave PAW code, at 420 eV, with one mean-value k-point in each supercell. In every functional the cell is held at r²SCAN's lattice, and the host's sites and the distances between them are r²SCAN's. At each charge r²SCAN relaxed many starts in the small cell (sites, bonds made or broken, spins and random moves), and the best of those in the main cell. HSE06 then relaxed the best few at the charges that might be stable, with further starts where a carrier might settle on one atom. In the main cell the lowest states' energies add r²SCAN's change from that k-point to a 2×2×2 mesh. Charged cells have Kumagai and Oba's correction (Phys. Rev. B 89, 195205), by our own code, with the static permittivity. Band edges are the perfect crystal's in the same functional, a hybrid's from a coarse mesh plus r²SCAN's change to a fine one, and they aren't shifted to the measured gap. As a check of the size, r²SCAN's lowest structures were relaxed again in the large cell. There is no spin–orbit coupling, dispersion term or vibrational energy. Each run's spin is collinear and fixed. Open shells with no net spin were tried only on dangling bonds in a covalent crystal, or where some moments had turned over by themselves. Holes on separate anions were mostly tried only with parallel spins, so their net spin is undecided.", "known_error": "Against 60 measured levels of pairs, most of them in Si and none a deep one in an oxide, this method's HSE06 missed by 0.09 eV on average and by at most 0.42, so close levels or spins may be in the wrong order, and 14 of the 60 came out metastable or at or beyond a band's edge. Against 18 measured binding energies HSE06 missed by 0.21 eV on average and by at most 0.74, nearly always binding too strongly. Other functionals' values weren't checked against measurements. Levels in wide-gap oxides and nitrides are probably less sure, since they move with the share of exact exchange. The large cell moved about 95% of r²SCAN's levels and bindings by 0.09 eV or less, though it tends to move a layered host's further. Searching 61 defects again, with three times the random moves, found a lower state in HSE06 for 5 of them, by 0.2 to 0.5 eV, and at 7 of 183 stable charges.", "definitions": "The two parts are nearest neighbours of their kinds of site, and an interstitial lies beside its partner or on an atom beside it. A binding energy is the separate parts' energy less the pair's, so it's positive where they attract. At a fixed charge the parts share it in the cheapest way that their counted states allow, which may leave a hole (h⁺) or an electron (e⁻) to the crystal. At a given Fermi level each has its own stable charge, and electrons come and go at that level. A neutral defect is the lowest of its neutral state and its charged ones with their carriers given to the crystal, at the band's edge or self-trapped. Each charge has the lowest sites, shape and spin that were found for it, so a level may join states on unlike sites. Levels are thermodynamic. Stable charges, structures and unlabelled values are HSE06's. A level at or just beyond an edge is of a localised state, and may lie inside the real gap, above all where HSE06's is too narrow. Another functional's values are for the same charges, from its own valence band, and may lie outside its own gap. They're left out where no such state was obtained in it, or its lowest isn't counted. A state isn't counted if a carrier has over 30% of its weight spread on the far half of the atoms, so shallow, hydrogen-like levels are missing, and such a donor or acceptor shows as charged across the gap. Nor is one in which the host breaks down at an extreme charge, by joining its anions with more holes than the parts bring or by further atoms leaving their sites, though most that have a milder charge's shape do count, as do most pairs with v_O at +2. Such states weren't searched in full. A state's energy is its cell's less the perfect cell's, with its electrons exchanged at the valence band's top and no reservoir for its atoms. Its nearest atoms are in Å from its middle. An atom's moment is the spin in its share of the cell, which can be a neighbour's dangling bond's. A small v is a vacancy.", "notes_with_values_in_HSE06_unless_they_name_another_method": [], "band_gap_eV": {"HSE06": 1.1, "r2SCAN": 0.77}, "binding_energies": {"at_fixed_charge": [{"reaction": "B_Ge(-1) + H_i(+1) → B_Ge–H_i(0)", "binding_eV": {"HSE06": 0.79, "r2SCAN": 0.8, "r2SCAN_in_the_large_cell": 0.78}}, {"reaction": "B_Ge(-1) + H_i(-1) → B_Ge–H_i(-2)", "binding_eV": {"HSE06": -0.13, "r2SCAN": -0.13, "r2SCAN_in_the_large_cell": -0.13}}], "by_fermi_level_in_HSE06": [{"fermi_level": "the valence band's top", "reaction": "B_Ge(-1) + H_i(+1) → B_Ge–H_i(0)", "binding_eV": {"HSE06": 0.79}}, {"fermi_level": "mid-gap", "reaction": "B_Ge(-1) + H_i(-1) → B_Ge–H_i(0) + 2 e⁻", "binding_eV": {"HSE06": 0.68}}, {"fermi_level": "the conduction band's bottom", "reaction": "B_Ge(-1) + H_i(-1) → B_Ge–H_i(-2)", "binding_eV": {"HSE06": -0.13}}], "between_neutral_defects_in_HSE06": {"binding_eV": {"HSE06": 1.59}, "with_their_carriers_in_the_crystal": ["B_Ge(-1)"]}}, "stable_charges_in_HSE06": [0, -2], "charge_transition_levels": [{"transition": "(0/-2)", "above_valence_band_eV": {"HSE06": 0.95, "r2SCAN": 0.76, "r2SCAN_in_the_large_cell": 0.75}, "below_conduction_band_in_HSE06_eV": 0.14}], "levels_of_metastable_charges_between": [{"transition": "(-1/-2)", "above_valence_band_eV": {"HSE06": 0.76, "r2SCAN": 0.65}, "below_conduction_band_in_HSE06_eV": 0.34}], "parts_alone": {"B_Ge": {"stable_charges_in_HSE06": [-1], "charge_transition_levels": []}, "H_i": {"stable_charges_in_HSE06": [1, -1], "charge_transition_levels": [{"transition": "(+1/-1)", "above_valence_band_eV": {"HSE06": 0.49, "r2SCAN": 0.29, "r2SCAN_in_the_large_cell": 0.29}, "below_conduction_band_in_HSE06_eV": 0.6}], "levels_of_metastable_charges_between": [{"transition": "(+1/0)", "above_valence_band_eV": {"HSE06": 0.8, "r2SCAN": 0.55, "r2SCAN_in_the_large_cell": 0.52}, "below_conduction_band_in_HSE06_eV": 0.3}, {"transition": "(0/-1)", "above_valence_band_eV": {"HSE06": 0.19, "r2SCAN": 0.03, "r2SCAN_in_the_large_cell": 0.06}, "below_conduction_band_in_HSE06_eV": 0.91}]}}, "states": [{"method": "HSE06, with r²SCAN's change to the finer mesh in its energy", "charge": 0, "stable_for_fermi_levels_eV": [0.0, 0.95], "net_spin_μB": 0, "structure": "One H lies between the sites, with 1 B at 1.34 Å and 1 Si at 1.62 Å. One B lies 0.32 Å from a 4-fold site of Ge, with 1 H at 1.34 Å and 3 Si at 2.07 Å. Those two atoms are 1.34 Å apart.", "energy_eV": {"HSE06": 4125.183}, "of_which_Kumagai_Oba_correction_eV": 0, "nearest_atoms": ["H -0.40 -0.38 0.38", "B 0.40 0.38 -0.38", "Si -1.31 -1.33 1.33", "Si 1.49 -1.00 -1.48", "Si 1.49 1.48 1.00", "Si -0.99 1.48 -1.48", "Ge -2.60 0.22 2.61", "Ge -2.60 -2.61 -0.22", "Ge 0.24 -2.61 2.61"], "next_state_found": {"method": "HSE06, with r²SCAN's change to the finer mesh in its energy", "higher_by_eV": {"HSE06": 0.29}, "net_spin_μB": 0, "structure": "One B lies on a 4-fold site of Ge, with 4 Si at 2.04 to 2.09 Å. One H lies between the sites, with 1 Si at 1.60 Å and 1 Ge at 1.67 Å. Those two atoms are 2.96 Å apart. Of the host's other atoms, these have drawn apart: Si–Ge from 2.40 to 3.26 Å."}}, {"method": "HSE06, with r²SCAN's change to the finer mesh in its energy", "charge": -1, "stable_for_fermi_levels_eV": null, "net_spin_μB": 1, "structure": "One H lies between the sites, with 1 B at 1.30 Å and 1 Si at 1.77 Å. One B lies 0.36 Å from a 4-fold site of Ge, with 1 H at 1.30 Å and 3 Si at 2.04 to 2.05 Å. Those two atoms are 1.30 Å apart. Its largest moments, in μB, are 0.28 on Si and 0.12 on B.", "energy_eV": {"HSE06": 4126.337}, "of_which_Kumagai_Oba_correction_eV": 0.122}, {"method": "HSE06, with r²SCAN's change to the finer mesh in its energy", "charge": -2, "stable_for_fermi_levels_eV": [0.95, 1.1], "net_spin_μB": 0, "structure": "One H lies between the sites, with 1 Si at 1.62 Å. One B lies on a 4-fold site of Ge, with 4 Si at 2.06 to 2.08 Å and 1 H at 2.61 Å. Those two atoms are 2.61 Å apart.", "energy_eV": {"HSE06": 4127.093}, "of_which_Kumagai_Oba_correction_eV": 0.429, "nearest_atoms": ["H 0.06 1.30 0.06", "B -0.06 -1.30 -0.06", "Si 0.92 0.23 0.92", "Si -1.24 -2.46 1.17", "Si 1.17 -2.46 -1.24", "Si -1.22 -0.02 -1.22", "Si -1.42 2.90 1.37", "Si 1.37 2.90 -1.42", "Ge -0.04 1.50 2.74", "Ge 2.75 1.50 -0.04", "Ge -2.74 1.47 -0.03", "Ge -0.03 1.47 -2.74", "Ge -0.02 4.28 -0.02"], "next_state_found": {"method": "HSE06, with r²SCAN's change to the finer mesh in its energy", "higher_by_eV": {"HSE06": 0.14}, "net_spin_μB": 0, "structure": "One B lies on a 4-fold site of Ge, with 4 Si at 2.08 to 2.09 Å. One H lies between the sites, with 1 Si at 1.65 Å. Those two atoms are 2.94 Å apart."}}], "search": {"charges_tried": [-4, -3, -2, -1, 0, 1, 2], "r2SCAN_relaxations_in_the_small_cell": 354, "r2SCAN_relaxations_in_the_main_cell": 24, "HSE06_relaxations": 10}, "host_crystal": {"lattice": "relaxed in r²SCAN", "primitive_cell_Å": ["2.7725 -2.7725 0.0000", "-2.7725 0.0000 -2.7724", "2.7725 2.7725 0.0000"], "atoms_Å": ["Ge 2.7725 2.7725 0.0000", "Si 1.3863 -1.3863 -1.3862"], "static_permittivity_in_r2SCAN_xx_yy_zz": [13.0, 13.0, 13.0], "supercells": {"small": {"atoms": 64, "nearest_image_Å": 11.1}, "main": {"atoms": 216, "nearest_image_Å": 16.6, "matrix": [[3, 6, 3], [3, 0, 3], [3, 0, -3]], "k_point": [0.23, -0.23, -0.25]}, "large": {"atoms": 512, "nearest_image_Å": 22.2}}}, "run_times": ["search of many r²SCAN relaxations, four at a time, in the small cell, 11 runs (64 to 65 atoms): 462 to 1,846 s each on 16 vCPUs (AMD EPYC).", "r²SCAN relaxation, in the main cell, 25 runs: 5 to 10 s each on one H100.", "HSE06 band edges, in the primitive cell (2 atoms): 12 s on 32 vCPUs (AMD EPYC).", "r²SCAN band edges, in the primitive cell, 2 runs (2 atoms): 7 to 19 s each on 32 vCPUs (AMD EPYC).", "HSE06 relaxation, in the main cell, 11 runs: 10 to 29 s each on one H100.", "r²SCAN single point, in the main cell on 2×2×2 k-points, 13 runs: 7 to 13 s each on one H100.", "r²SCAN single point, in the main cell, 6 runs: 4 to 6 s each on one H100.", "r²SCAN relaxation, in the large cell, 3 runs: 13 to 15 s each on one H100."]}